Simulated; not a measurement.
{"formula": "MnNi", "space_group": "P4/mmm", "property": "formation and cohesive energy", "units": {"formation energy": "eV per atom", "cohesive energy": "eV per atom"}, "notes": ["These energies are for 0 K, without zero-point motion, and without spin–orbit coupling unless their method names it.", "The starting structure is a calculated one from the Open Quantum Materials Database, with 2 atoms in the primitive cell.", "Each ground state has the lowest of a few collinear magnetic orders, which needn't be the real crystal's.", "A method without structure_from relaxed the crystal itself. Its time sums all of its runs on this crystal, with any search of magnetic orders. A method with structure_from starts from that ground state, whose runs its time leaves out, and so does one with relaxed_again_from, which then relaxes the crystal by its own method. Runs on elements and free atoms, which many crystals share, are mostly left out too. Machines differ, so like runs' times can differ severalfold. K-points are counted before symmetry."], "notes_on_several_methods": [{"methods": ["B3LYP", "HSE06", "HSE06+D3", "HSEsol", "PBE0", "r²SCAN0", "r²SCANh"], "note": "Elemental Ni's magnetic order and energy are in doubt, since its d orbitals have several states. In our tests in HSE06, a ferromagnet of lower symmetry lay 0.05 eV per atom below the cubic one that was compared."}], "calculated": {"learned potentials": [{"method": "MACE-MPA-0 (a learned potential that was trained on PBE), at its own relaxed structure and not DFT's", "program": "UPET 0.3.1; MACE 0.3.16; ASE 3.30", "qualified_as": {"formation energy": "in space group Pm-3m"}, "values": {"formation energy": -0.031}, "vCPU_hours": 0.38, "longest_run": "The learned potentials MACE-MPA-0, PET-MAD, PET-OMat and PET-OMATPES, relaxation in each (32 atoms): 57 s on 4 vCPUs (AMD EPYC)", "time_is_shared_with": ["PET-OMATPES", "PET-OMat"]}, {"method": "PET-OMat (a learned potential that was trained on PBE), at its own relaxed structure and not DFT's", "program": "UPET 0.3.1; MACE 0.3.16; ASE 3.30", "qualified_as": {"formation energy": "in space group Pm-3m"}, "values": {"formation energy": -0.031}, "vCPU_hours": 0.38, "longest_run": "The learned potentials MACE-MPA-0, PET-MAD, PET-OMat and PET-OMATPES, relaxation in each (32 atoms): 57 s on 4 vCPUs (AMD EPYC)", "time_is_shared_with": ["PET-OMATPES", "MACE-MPA-0"]}, {"method": "PET-OMATPES (a learned potential that was trained on r²SCAN), at its own relaxed structure and not DFT's", "program": "UPET 0.3.1; MACE 0.3.16; ASE 3.30", "qualified_as": {"formation energy": "in space group Pm-3m"}, "notes": ["In our tests against r²SCAN, PET-OMATPES's formation energies were typically 0.05 eV too low for each Mn (with a scatter of 0.07)."], "values": {"formation energy": -0.367}, "vCPU_hours": 0.38, "longest_run": "The learned potentials MACE-MPA-0, PET-MAD, PET-OMat and PET-OMATPES, relaxation in each (32 atoms): 57 s on 4 vCPUs (AMD EPYC)", "time_is_shared_with": ["PET-OMat", "MACE-MPA-0"]}], "the local density approximation": [{"method": "LDA", "program": "our DFT code", "notes": ["Its PAW files were made for PBE, and in tests two programs' LDA formation energies typically differed by 0.01 eV per atom, and by 0.02 in oxides."], "values": {"formation energy": -0.027}, "magnetic_order": "antiferromagnetic", "vCPU_hours": 0.6, "longest_run": "Our DFT code, LDA single point (8 atoms, 800 k-points, spin-polarised, light settings): 27 s on 16 vCPUs (Intel Xeon)"}], "GGAs": [{"method": "AM05", "program": "VASP 6.6.1", "values": {"formation energy": -0.132}, "magnetic_order": "antiferromagnetic", "notes_on_the_results": {"notes": ["Its formation energy is from fcc Mn (space group Fm-3m, not its usual form) and ferromagnetic fcc Ni (space group Fm-3m)."]}}, {"method": "BLYP", "program": "our DFT code", "values": {"formation energy": -0.163}, "magnetic_order": "antiferromagnetic", "vCPU_hours": 0.73, "longest_run": "Our DFT code, BLYP relaxation (4 atoms, 4,312 k-points, spin-polarised, 5 steps): 46 s on 16 vCPUs (Intel Xeon)"}, {"method": "PBE", "program": "VASP 6.6.1", "values": {"formation energy": -0.155}, "magnetic_order": "antiferromagnetic"}, {"method": "PBE", "program": "our DFT code", "values": {"formation energy": -0.155}, "magnetic_order": "antiferromagnetic", "vCPU_hours": 0.58, "longest_run": "Our DFT code, PBE relaxation (4 atoms, 792 k-points, spin-polarised, 11 steps): 31 s on 4 vCPUs (AMD EPYC)"}, {"method": "PBEsol", "program": "our DFT code", "values": {"formation energy": -0.1}, "magnetic_order": "antiferromagnetic", "vCPU_hours": 0.47, "longest_run": "Our DFT code, PBEsol relaxation (2 atoms, 9,386 k-points, spin-polarised, 6 steps): 19 s on 4 vCPUs (AMD EPYC)"}, {"method": "PBEsol", "program": "VASP 6.6.1", "values": {"formation energy": -0.099}, "magnetic_order": "antiferromagnetic"}, {"method": "revPBE", "program": "our DFT code", "values": {"formation energy": -0.194}, "magnetic_order": "antiferromagnetic", "vCPU_hours": 0.61, "longest_run": "Our DFT code, revPBE relaxation (2 atoms, 7,680 k-points, spin-polarised, 6 steps): 39 s on 4 vCPUs (AMD EPYC)"}, {"method": "RPBE", "program": "our DFT code", "values": {"formation energy": -0.209}, "magnetic_order": "antiferromagnetic", "vCPU_hours": 0.59, "longest_run": "Our DFT code, RPBE relaxation (4 atoms, 792 k-points, spin-polarised, 10 steps): 28 s on 4 vCPUs (AMD EPYC)"}], "GGAs with dispersion forces": [{"method": "BEEF-vdW", "program": "VASP 6.6.1", "values": {"formation energy": -0.217}, "magnetic_order": "antiferromagnetic"}, {"method": "optB86b-vdW", "program": "VASP 6.6.1", "values": {"formation energy": -0.168}, "magnetic_order": "antiferromagnetic"}, {"method": "optB88-vdW", "program": "VASP 6.6.1", "values": {"formation energy": -0.174}, "magnetic_order": "antiferromagnetic"}, {"method": "PBE+D3", "program": "our DFT code", "values": {"formation energy": -0.159}, "magnetic_order": "antiferromagnetic", "vCPU_hours": 0.6, "longest_run": "Our DFT code, PBE+D3 relaxation (2 atoms, 8,192 k-points, spin-polarised, 9 steps): 25 s on 4 vCPUs (AMD EPYC)"}, {"method": "rev-vdW-DF2", "program": "VASP 6.6.1", "values": {"formation energy": -0.165}, "magnetic_order": "antiferromagnetic"}, {"method": "revPBE+D3", "program": "our DFT code", "values": {"formation energy": -0.162}, "magnetic_order": "antiferromagnetic", "vCPU_hours": 0.89, "longest_run": "Our DFT code, revPBE+D3 relaxation (4 atoms, 4,394 k-points, spin-polarised, 5 steps): 49 s on 16 vCPUs (Intel Xeon)"}, {"method": "rVV10", "program": "VASP 6.6.1", "values": {"formation energy": -0.144}, "magnetic_order": "antiferromagnetic"}, {"method": "vdW-DF-cx", "program": "VASP 6.6.1", "values": {"formation energy": -0.162}, "magnetic_order": "antiferromagnetic", "notes_on_the_results": {"notes": ["Its formation energy is from antiferromagnetic fcc Mn (space group Fm-3m, not its usual form) and ferromagnetic fcc Ni (space group Fm-3m)."]}}, {"method": "vdW-DF2", "program": "VASP 6.6.1", "values": {"formation energy": -0.174}, "magnetic_order": "antiferromagnetic"}, {"method": "vdW-DF3-opt2", "program": "VASP 6.6.1", "values": {"formation energy": -0.16}, "magnetic_order": "antiferromagnetic", "notes_on_the_results": {"notes": ["Its formation energy is from antiferromagnetic fcc Mn (space group Fm-3m, not its usual form) and ferromagnetic fcc Ni (space group Fm-3m)."]}}, {"method": "BEEF-vdW, with its ensemble's spread", "program": "VASP 6.6.1", "relaxed_again_from": "r²SCAN", "magnetic_order_of_its_ground_state": "ferromagnetic", "uncertainty_of_the_calculation": {"formation energy": 0.14}, "values": {"formation energy": -0.129}}], "meta-GGAs": [{"method": "LAK", "program": "VASP 6.6.1", "values": {"formation energy": -0.369}, "magnetic_order": "ferromagnetic"}, {"method": "MS2", "program": "VASP 6.6.1", "notes": ["In our tests on magnetic metals, MS2's runs in VASP on one structure settled in states up to 0.17 eV per atom apart."], "values": {"formation energy": -0.219}, "magnetic_order": "antiferromagnetic", "notes_on_the_results": {"notes": ["Its formation energy is from antiferromagnetic distorted δ-Mn (space group I4/mmm, not its usual form) and ferromagnetic fcc Ni (space group Fm-3m)."]}}, {"method": "OFR2", "program": "VASP 6.6.1", "notes": ["In our tests this functional took one or more elements, which it isn't run on, to energies that seem too low by over 0.1 eV per atom. A compound could do the same."], "values": {"formation energy": -0.204}, "magnetic_order": "antiferromagnetic"}, {"method": "revTPSS", "program": "VASP 6.6.1", "notes": ["In our tests this functional took one or more elements, which it isn't run on, to energies that seem too low by over 0.1 eV per atom. A compound could do the same."], "values": {"formation energy": -0.192}, "magnetic_order": "antiferromagnetic"}, {"method": "r²SCAN", "program": "our DFT code", "values": {"formation energy": -0.292, "cohesive energy": 4.23}, "magnetic_order": "ferromagnetic", "vCPU_hours": 1.1, "longest_run": "Our DFT code, r²SCAN relaxation (8 atoms, 507 k-points, spin-polarised, 11 steps): 71 s on 16 vCPUs (Intel Xeon)", "notes_on_the_results": {"notes": ["Its formation energy is from antiferromagnetic δ-Mn (space group Im-3m, lower in r²SCAN than its usual form) and ferromagnetic fcc Ni (space group Fm-3m)."]}}, {"method": "r²SCAN", "program": "VASP 6.6.1", "values": {"formation energy": -0.291, "cohesive energy": 4.22}, "magnetic_order": "ferromagnetic", "notes_on_the_results": {"notes": ["Its formation energy is from antiferromagnetic δ-Mn (space group Im-3m, lower in r²SCAN than its usual form) and ferromagnetic fcc Ni (space group Fm-3m)."]}}, {"method": "r²SCAN+D3", "program": "our DFT code", "values": {"formation energy": -0.286}, "magnetic_order": "ferromagnetic", "vCPU_hours": 1.1, "longest_run": "Our DFT code, r²SCAN+D3 relaxation (4 atoms, 4,212 k-points, spin-polarised, 5 steps): 54 s on 16 vCPUs (Intel Xeon)"}, {"method": "r²SCAN+D4", "program": "our DFT code", "values": {"formation energy": -0.29}, "magnetic_order": "ferromagnetic", "vCPU_hours": 0.98, "longest_run": "Our DFT code, r²SCAN+D4 relaxation (4 atoms, 4,500 k-points, spin-polarised, 6 steps): 24 s on 16 vCPUs (Intel Xeon)"}, {"method": "r²SCAN+rVV10", "program": "our DFT code", "values": {"formation energy": -0.291, "cohesive energy": 4.48}, "magnetic_order": "ferromagnetic", "vCPU_hours": 0.95, "longest_run": "Our DFT code, r²SCAN+rVV10 relaxation (2 atoms, 3,564 k-points, spin-polarised, 11 steps): 24 s on 4 vCPUs (AMD EPYC)", "notes_on_the_results": {"notes": ["Its formation energy is from antiferromagnetic δ-Mn (space group Im-3m, lower in r²SCAN+rVV10 than its usual form) and ferromagnetic fcc Ni (space group Fm-3m)."]}}], "hybrid functionals": [{"method": "B3LYP", "program": "our DFT code", "values": {"formation energy": -0.428}, "magnetic_order": "ferromagnetic", "vCPU_hours": 45, "longest_run": "Our DFT code, B3LYP relaxation (4 atoms, 1,000 k-points, spin-polarised, 10 steps): 56 min on 16 vCPUs (Intel Xeon)"}, {"method": "HSE06", "program": "our DFT code", "values": {"formation energy": -0.431}, "magnetic_order": "ferromagnetic", "vCPU_hours": 32, "longest_run": "Our DFT code, HSE06 relaxation (4 atoms, 1,000 k-points, spin-polarised, 10 steps): 40 min on 16 vCPUs (AMD EPYC)", "notes_on_the_results": {"notes": ["Its formation energy is from antiferromagnetic δ-Mn (space group Im-3m, not its usual form) and fcc Ni (space group Fm-3m, antiferromagnetic in the lowest state that our search found in HSE06, unlike the real metal)."]}}, {"method": "HSEsol", "program": "our DFT code", "values": {"formation energy": -0.438}, "magnetic_order": "ferromagnetic", "vCPU_hours": 33, "longest_run": "Our DFT code, HSEsol relaxation (4 atoms, 1,000 k-points, spin-polarised, 10 steps): 46 min on 16 vCPUs (AMD EPYC)"}, {"method": "PBE0", "program": "our DFT code", "values": {"formation energy": -0.452}, "magnetic_order": "ferromagnetic", "vCPU_hours": 48, "longest_run": "Our DFT code, PBE0 relaxation (4 atoms, 1,000 k-points, spin-polarised, 10 steps): 57 min on 16 vCPUs (Intel Xeon)", "notes_on_the_results": {"notes": ["Its formation energy is from antiferromagnetic δ-Mn (space group Im-3m, not its usual form) and fcc Ni (space group Fm-3m, antiferromagnetic in the lowest state that our search found in PBE0, unlike the real metal)."]}}, {"method": "r²SCAN0", "program": "our DFT code", "values": {"formation energy": -0.482}, "magnetic_order": "ferromagnetic", "vCPU_hours": 52, "longest_run": "Our DFT code, r²SCAN0 relaxation (4 atoms, 1,000 k-points, spin-polarised, 10 steps): 56 min on 16 vCPUs (Intel Xeon)", "notes_on_the_results": {"notes": ["Its formation energy is from antiferromagnetic δ-Mn (space group Im-3m, not its usual form) and fcc Ni (space group Fm-3m, antiferromagnetic in the lowest state that our search found in r²SCAN0, unlike the real metal)."]}}, {"method": "r²SCANh", "program": "our DFT code", "values": {"formation energy": -0.408}, "magnetic_order": "ferromagnetic", "vCPU_hours": 26, "longest_run": "Our DFT code, r²SCANh relaxation (4 atoms, 1,000 k-points, spin-polarised, 7 steps): 32 min on 16 vCPUs (AMD EPYC)"}], "the RPA": [{"method": "RPA", "program": "VASP 6.6.1", "structure_from": "r²SCAN", "magnetic_order_of_its_ground_state": "ferromagnetic", "qualified_as": {"formation energy": "from α-Mn"}, "uncertainty_of_the_calculation": {"formation energy": 0.08, "cohesive energy": 0.32}, "notes": ["In our two tests on magnetic alloys the RPA was no surer than r²SCAN.", "The RPA's orbitals, r²SCAN's and not PBEsol's, were chosen here partly because they matched measured energies and volumes slightly better, in tests that may have included this crystal."], "values": {"formation energy": -0.19, "cohesive energy": 3.54}}]}, "without_a_value": [{"methods": ["r²SCAN in ABINIT"], "why": "It gave no result. The electrons settled in another state when the bands were calculated."}, {"methods": ["PBE+U in our DFT code"], "why": "Our set-up doesn't run it: PBE+U's Hubbard U and elements' energies were fitted to oxides, and don't hold in an alloy."}, {"methods": ["SCAN in VASP"], "why": "Our set-up doesn't run it."}, {"methods": ["r²SCAN-L in VASP"], "why": "Our set-up doesn't run it."}, {"methods": ["AFQMC on cohesion, on r²SCAN in our DFT code"], "why": "Our set-up doesn't run it: This set-up of AFQMC has no energy for a free atom of Ni."}, {"methods": ["diffusion Monte Carlo on cohesion, on r²SCAN in our DFT code"], "why": "Our set-up doesn't run it: As it's set up here, diffusion Monte Carlo takes only an insulator without moments, and this crystal isn't one."}], "notes_on_the_results": {"notes_on_several_methods": [{"methods": ["BLYP", "PBE", "PBEsol", "revPBE", "RPBE", "BEEF-vdW"], "note": "Its formation energy is from α-Mn (space group I-43m, taken as ferrimagnetic, unlike the real metal) and ferromagnetic fcc Ni (space group Fm-3m)."}, {"methods": ["optB86b-vdW", "optB88-vdW", "PBE+D3", "rev-vdW-DF2", "revPBE+D3", "rVV10", "vdW-DF2", "OFR2", "revTPSS"], "note": "Its formation energy is from antiferromagnetic γ-Mn (space group I4/mmm, not its usual form) and ferromagnetic fcc Ni (space group Fm-3m)."}, {"methods": ["BEEF-vdW, with its ensemble's spread", "LAK", "r²SCAN", "r²SCAN+D3", "r²SCAN+D4", "r²SCAN+rVV10", "B3LYP", "HSE06", "HSE06+D3", "HSEsol", "PBE0", "r²SCAN0", "r²SCANh", "RPA"], "note": "Its relaxed structure has space group Pm-3m."}, {"methods": ["LAK", "r²SCAN+D3", "r²SCAN+D4", "B3LYP", "HSEsol", "r²SCANh"], "note": "Its formation energy is from antiferromagnetic δ-Mn (space group Im-3m, not its usual form) and ferromagnetic fcc Ni (space group Fm-3m)."}]}}